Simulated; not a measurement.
{"film": "amorphous In–Zn oxide (In:Zn = 1:3)", "defect": "a proton", "series": "Protons in whole cells of amorphous In–Ga–Zn oxides, from film to film", "method": "Plane-wave PAW DFT in our DFT code, at the one k-point (¼, ¼, ¼) and at the film's own fixed lattice. r²SCAN found the structures, with the middle of a smooth cutoff at 330 eV in the searches and then at 540 eV. HSE06, DD-PBE0 and HISS are single points at those structures, at 510 eV. DD-PBE0 has 1/ε∞ = 0.252 of exact exchange, by the film's calculated ε∞, and HISS is a double range-separated hybrid. An even number of electrons was relaxed without spin, and then tested for a lower magnetic state in r²SCAN, but not in the hybrids. \"HSE06, relaxed\" has each structure converged again in HSE06. The search alone was at the k-point (½, ½, ½). A site is named by the metals about its O in the perfect film. The proton was relaxed from three starts on every O, and from more on the lower ones, with no anneal of the film. The hydride was relaxed in holes throughout the cell, and again about the lowest. A minimum or a hop wasn't kept if its atoms that move over 0.5 Å are 20 or more, and form a chain across the cell, and so join their own images. A glass can relax for good when it's disturbed. So at low or limiting minima the defect was undone and the film relaxed, and any gain of over 0.05 eV was added back there, and at each minimum that is nearer to that film than to the first. That test can miss a gain, so a low site may still owe some of its depth to one. It can also find a gain that a form hadn't taken, which puts that form too high. At −1, H was also searched throughout the cell as a hydroxyl beside two electrons that metals trap, mostly by drawing two metals together as the O between them made way. That search was at (¼, ¼, ¼), and passed over any form whose undoing left the glass itself lower. Each such form has its own correction for images. It had no hops, so how fast it arises is unknown. The table's energies are r²SCAN single points at 540 eV on the search's structures. An O's lowest minimum may also be one that the search for hops came upon, and the low sites were searched hardest. The cell's lowest were relaxed again at 540 eV. A linear fit of ours, of the hybrids' energies to interatomic distances, then picked any further minima of charge +1 that a hybrid might put under the lowest, and up to three of those were converged too. One was passed over if it lay in another relaxed film, or if its own or a neighbour's undoing showed a gain in r²SCAN, or by that fit one of over half its depth in a hybrid. No value is the fit's. A formation energy has the Fermi level at the same method's conduction edge, with the atoms at rest, counts O from ½O₂ and H from ½H₂, and has Kumagai and Oba's correction for a charge's images, as the mean over the cell's converged structures at that charge. The level is the Fermi level at which the lowest forms that were found at the two charges tie, wherever they lie in the cell. It's counted from that edge, so one in the gap is negative. Lengths, charges and harmonic wavenumbers are r²SCAN's. In, Ga and Zn count as bonded to O within 2.65, 2.35 and 2.5 Å, and to H within 2.45, 2.2 and 2.25. A bond to O is broken or made if it passes that by 0.15 Å on both sides.", "film's_making": "The film is modelled by 7 cubic, periodic and stoichiometric cells of 153 atoms, with no surface and no hydrogen of their own. A learned potential cooled each from a melt, at 30 K/ps from 1,900 to 700 K, at no pressure. Most compositions were cooled more slowly, but those like this one then tend to crystallise. 3 more of this film's cells were dropped for beginning to crystallise. r²SCAN relaxed the cells to zero pressure, though a cube keeps a shear stress of about 1 GPa, and aged them: it put a vacancy (neutral, and +2) or a proton at each O, or a hydride beside each metal atom, relaxed, undid that and relaxed again, and kept any form that was over 0.04 eV lower with no O–O or metal–metal bond. A wider search can still find lower ones. A sputtered or ALD film isn't made so, and its structure may differ.", "known_errors": "In six cells of different compositions, r²SCAN's search for the proton went on with more starts at every O and about 70% more hops, which lowered the lowest site in one, by 0.06 eV. An anneal by a learned potential, of 32 ps at up to 900 K, then led to a deeper site in two, by 0.12 and 0.18 eV (9 and 15% of the long-range barrier), or in all six, by up to 0.5, if changes that span the cell count. None of those cells was of lowered density. Some of a site's depth in a hybrid may be a gain of the film's that r²SCAN lacks. The remaining tests were of defects at single sites in such films. Forms in five compositions were relaxed again in cells eight times as large, in r²SCAN at the lower cutoff and with no new search. Some bare vacancies then gave their electrons to the band, and fell by 0.4 to 1.5 eV (30% of r²SCAN's gap or more), so the small cell can hold forms that a film wouldn't. They were all three neutral ones whose filled level lay within 0.3 eV of the conduction edge, three of 13 from there to 0.7, and seven of nine at +1 within 0.6, but none of 13 deeper forms. With electrons kept at the defect, 39 levels moved by 0.05 eV (root mean square; 4% of that gap), and 81 formation energies by 0.06, but 20 others, in which more than five atoms move over 0.5 Å, by 0.18 (15%). At the same structures, 16 r²SCAN levels differed in VASP by 0.04 eV, and 40 formation energies by 0.07 (root mean squares; 3 and 5% of the gap). From each method's conduction edge, 29 levels lay on average 0.57 eV higher in r²SCAN than in the RPA with G₀W₀'s edge, and 0.40 higher in HSE06 (19 and 14% of G₀W₀'s gap). DD-PBE0's and HISS's differed from the RPA's by 2 and 5% of it (root mean squares), though their gaps are 17% wider. Those tests were made before the hydroxyl was searched at −1. With about twice the starts its energy stayed within 0.05 eV at 17 of 24 sites, fell at six, by up to 0.3 eV (about 25% of r²SCAN's gap), and rose at one, by 0.4. A site then also starts from the whole cell's other minima, which lowered about one in eight, by a median of 0.3 eV and up to 1.2. Others may be missed by as much. In cells eight times as large, 20 forms with two electrons trapped beside one H were relaxed again too. Five of the nine whose filled level lay over r²SCAN's conduction edge or within 0.3 eV of it gave them to the band, but none of 11 deeper ones. With their electrons kept, their levels moved by 0.05 eV (root mean square; 3% of r²SCAN's gap). With the hydroxyl, 13 r²SCAN levels differed in VASP by 0.02 eV (2% of the gap), and 11 lay on average 0.57 eV over the RPA's, HSE06's 0.36 over, DD-PBE0's 0.04 under and HISS's 0.06 over (19, 12, 1 and 2% of G₀W₀'s gap). The correction for images puts its whole charge at the H, which by a model of two point charges lowers its level by about 0.02 eV.", "lab_check": "We found no measured thermodynamic level or formation energy of this defect in an amorphous film, so those and their trends with composition are unchecked. r²SCAN and HSE06 make H a shallow donor in crystalline ZnO, In₂O₃ and β-Ga₂O₃, as H or muonium is observed to be, while DD-PBE0 and HISS put its (+1/−1) level 0.3 eV under β-Ga₂O₃'s conduction edge. In dense amorphous InGaZnO₄ each method makes the lowest H⁺ stabler than the lowest H⁻ up to the conduction edge, in all eight cells, and in HSE06 no neutral atom was stable at any of 58 sites, as measured carriers and muons imply. A hydroxyl beside two trapped electrons, which was searched after that check, is stabler than the cell's lowest H⁺ at the edge in one of them in DD-PBE0 and HISS, and in none in r²SCAN or HSE06. With no bar set, H⁻'s filled level there (at the 50 or so sites where it stood out from the valence band) was on average 27% shallower in HSE06 than a measured state that grows with H but may be OH's, and 3 to 6% deeper in HISS and DD-PBE0. Five of hydrogen's harmonic wavenumbers in crystalline ZnO and In₂O₃ were 5.3% from measured ones in r²SCAN (root mean square, with the stretches' anharmonicity taken out), which just misses our bar of 5%. HSE06's gap of amorphous InGaZnO₄ is 21% under measured ones, and DD-PBE0's and HISS's are 8 to 9% over.", "cell": {"name": "cell 1", "atoms": "In18 Zn54 O81", "side_Å": 12.35, "film's_density_g/cm³": 6.03, "defects_per_cm³": "5e+20"}, "table_in_r²SCAN": {"columns": "the O and its metals; and at its lowest minimum, H's distances to that O and to the next in Å, the furthest move of an atom of the film in Å, and the energy. Energies are in eV, over the table's lowest.", "rows": ["72 Zn3 0.975 2.21 1.0 0.50", "73 InZn3 0.977 1.92 1.0 0.78", "74 InZn3 1.002 1.72 1.5 0.32", "75 Zn4 0.991 1.84 0.5 0.77", "76 InZn3 0.976 1.86 1.0 0.88", "77 In2Zn2 0.971 2.44 0.7 1.23", "78 InZn3 1.005 1.67 1.0 0.62", "79 Zn4 0.973 2.21 1.6 0.64", "80 InZn3 0.987 1.71 1.2 0.47", "81 In2Zn2 0.974 2.08 0.7 0.86", "82 Zn4 0.969 2.46 0.7 0.61", "83 Zn4 0.990 1.87 1.5 0.43", "84 In4 1.015 1.53 0.8 0.69", "85 InZn3 0.982 1.94 0.9 0.65", "86 In2Zn2 0.971 2.02 1.1 0.97", "87 In2Zn2 0.978 1.95 0.8 0.48", "88 InZn2 0.981 1.94 1.3 0.17", "89 InZn3 0.998 1.72 1.2 0.83", "90 Zn4 1.010 1.64 1.3 0.68", "91 InZn3 0.981 1.85 0.8 0.79", "92 Zn4 1.006 1.64 1.3 0.29", "93 InZn3 1.026 1.52 1.1 0.00", "94 In2Zn 0.975 2.00 0.3 0.51", "95 Zn4 1.039 1.52 2.7 0.28", "96 Zn4 1.013 1.60 0.8 0.91", "97 Zn4 1.012 1.65 1.5 0.39", "98 In3Zn 1.000 1.66 0.7 0.70", "99 InZn3 1.029 1.52 1.3 0.36", "100 In2Zn2 0.969 2.11 0.9 0.76", "101 Zn4 0.979 2.00 0.8 0.76", "102 In2Zn2 1.080 1.37 1.0 0.56", "103 Zn3 0.975 2.01 0.2 0.09", "104 In2Zn2 0.977 1.96 0.7 1.03", "105 Zn4 0.993 1.82 1.0 0.38", "106 InZn3 1.003 1.74 0.8 1.63", "107 Zn4 1.013 1.62 1.3 0.86", "108 Zn3 0.969 2.31 0.8 0.25", "109 InZn3 0.994 1.77 1.0 0.22", "110 Zn4 0.967 2.58 0.7 0.50", "111 InZn3 0.985 1.76 0.7 0.40", "112 InZn3 1.004 1.58 0.5 0.92", "113 InZn3 1.032 1.52 1.0 0.66", "114 Zn4 0.990 1.79 1.0 0.80", "115 InZn3 0.981 1.81 1.3 0.30", "116 InZn3 0.972 2.29 1.1 0.49", "117 In2Zn2 0.975 2.08 0.6 0.93", "118 InZn3 0.977 2.04 1.0 0.58", "119 In3Zn2 0.972 2.06 1.0 0.67", "120 In2Zn2 0.985 1.92 0.8 0.84", "121 Zn4 1.050 1.46 1.0 0.81", "122 In2Zn2 0.975 2.36 0.7 0.91", "123 In3Zn 1.077 1.43 1.1 0.73", "124 Zn4 0.997 1.75 0.8 0.56", "125 InZn3 1.011 1.60 1.1 0.41", "126 In2Zn2 0.984 1.73 0.3 1.16", "127 In2Zn2 1.032 1.50 1.5 0.15", "128 InZn3 0.996 1.67 0.7 1.27", "129 In3Zn 1.044 1.46 0.6 0.46", "130 In3Zn 0.994 1.68 1.5 0.07", "131 In2Zn 0.981 2.06 0.5 0.44", "132 InZn3 0.987 1.83 1.1 0.01", "133 In2Zn2 0.970 2.16 1.1 0.94", "134 In2Zn2 1.015 1.67 0.7 1.20", "135 In3Zn 1.013 1.64 0.4 0.95", "136 In2Zn2 0.973 2.05 0.6 1.43", "137 InZn3 1.089 1.37 1.1 0.09", "138 InZn3 1.006 1.69 1.0 0.98", "139 InZn3 0.979 1.90 0.6 0.79", "140 InZn3 0.972 2.08 0.9 0.46", "141 InZn3 0.970 2.60 0.6 0.64", "142 InZn3 0.997 1.73 1.0 0.41", "143 InZn3 0.971 2.29 1.6 0.35", "144 InZn3 1.016 1.55 0.6 0.39", "145 InZn3 0.981 2.07 1.1 0.61", "146 In2Zn2 0.974 2.10 1.0 0.76", "147 InZn2 1.038 1.59 1.1 0.39", "148 In2Zn2 1.033 1.51 0.8 1.01", "149 In2Zn2 0.972 2.29 0.5 0.84", "150 InZn3 0.991 1.85 1.3 0.29", "151 InZn3 0.970 2.52 0.8 1.01", "152 In2Zn2 0.975 2.17 0.8 0.79"], "mean_eV": 0.64, "standard_deviation_eV": 0.33, "mean_by_metals_eV": {"Zn3": "0.28 at 3 sites", "In3Zn": "0.58 at 5 sites", "InZn3": "0.58 at 32 sites", "Zn4": "0.60 at 16 sites", "In2Zn2": "0.89 at 19 sites"}}, "cell's_gap_eV": {"r²SCAN": 0.95, "HSE06": 2.07, "DD-PBE0": 2.78, "HISS": 2.97, "HSE06, relaxed": 2.12}, "lowest_at_charge_+1": [{"site": "O 93 (InZn3)", "its_metals_in_the_perfect_film_(and_how_many_O_each_has)": "Zn at 1.92 Å (4 O), Zn at 1.93 Å (4 O), Zn at 1.94 Å (4 O), In at 2.58 Å (6 O)", "hydrogen_is": "a hydroxyl", "hydrogen": [{"nearest_O_Å": 1.026, "next_O_Å": 1.52, "between_those_O_Å": 2.51, "nearest_O's_metals": "Zn at 1.94 Å (4 O), Zn at 1.98 Å (4 O), Zn at 2.04 Å (4 O)", "Bader_charge_e": 0.63}], "H's_wavenumbers_cm⁻¹": [2557, 1240, 1180], "film's_change": {"furthest_move": "Zn by 1.15 Å", "move_over_0.5_Å": "1 Zn, 2 O and 2 In", "bonds_broken": "2 In–O and 1 Zn–O", "bonds_made": "1 In–O and 3 Zn–O"}, "atoms_within_3.5_Å_xyz": "H 0.00 0.00 0.00; O -0.65 0.57 -0.55; O 0.52 -1.18 0.80; Zn -2.30 -0.21 0.35; Zn 0.06 0.25 -2.38; Zn -0.28 2.45 -0.26; Zn -0.26 -0.72 2.46; In -0.35 -2.50 -0.58; O 0.94 -1.45 -2.05; Zn 2.46 -1.25 0.86; O 1.33 2.66 0.82; O -2.39 -1.90 -0.57; O -2.19 -0.40 2.30; O 3.09 0.95 -0.89; Zn 2.96 1.55 1.01; O -1.32 2.94 1.35", "formation_energy_eV": {"r²SCAN": -1.33, "HSE06": -1.2, "DD-PBE0": -0.89, "HISS": -0.86, "HSE06, relaxed": -1.18}}, {"site": "O 132 (InZn3)", "its_metals_in_the_perfect_film_(and_how_many_O_each_has)": "Zn at 1.88 Å (4 O), Zn at 2.07 Å (5 O), Zn at 2.14 Å (4 O), In at 2.22 Å (5 O)", "hydrogen_is": "a hydroxyl", "hydrogen": [{"nearest_O_Å": 0.986, "next_O_Å": 1.83, "between_those_O_Å": 2.79, "nearest_O's_metals": "Zn at 1.99 Å (4 O), In at 2.29 Å (5 O), Zn at 2.44 Å (5 O)", "Bader_charge_e": 0.6}], "H's_wavenumbers_cm⁻¹": [3324, 956, 872], "film's_change": {"furthest_move": "Zn by 1.10 Å", "move_over_0.5_Å": "2 Zn", "bonds_broken": "2 Zn–O", "bonds_made": "2 Zn–O"}, "atoms_within_3.5_Å_xyz": "H 0.00 0.00 0.00; O 0.53 -0.31 0.77; O -0.97 -0.01 -1.56; Zn 1.41 -1.86 -0.11; O -0.74 2.39 1.06; In -0.89 -1.58 2.04; Zn -2.67 -0.16 -0.73; Zn 1.05 2.15 1.50; In -0.21 1.74 -2.26; O -2.55 -0.59 1.20; Zn -2.29 1.40 1.54; O 0.10 -3.06 0.81; Zn -0.62 -1.58 -2.71; O 0.81 -2.51 -1.83; Zn 2.26 -0.30 2.50; O 1.88 1.02 -2.66", "formation_energy_eV": {"r²SCAN": -1.33, "HSE06": -1.14, "DD-PBE0": -0.84, "HISS": -0.82, "HSE06, relaxed": -1.11}}], "lowest_H⁻_at_charge_−1,_from_160_starts": [{"hydrogen_is": "H on metal", "hydrogen": [{"nearest_O_Å": 2.438, "its_metals": "Zn at 1.63 Å (4 O), Zn at 1.80 Å (3 O), Zn at 1.83 Å (4 O)", "Bader_charge_e": -0.43}], "H's_wavenumbers_cm⁻¹": [1485, 1293, 668], "film's_change": {"furthest_move": "O by 0.57 Å", "move_over_0.5_Å": "1 O", "bonds_broken": "1 Zn–O"}, "atoms_within_3.5_Å_xyz": "H 0.00 0.00 0.00; Zn -1.25 -1.05 0.08; Zn 1.31 -0.73 1.00; Zn -1.05 1.46 -0.34; O -0.67 1.46 1.83; Zn 1.67 0.42 -1.77; O 0.53 1.95 -1.43; O 0.36 -2.38 0.64; O 2.64 0.13 -0.06; O -2.13 0.33 -1.55; O 0.95 -1.32 -2.37; O -2.17 -1.22 1.80; Zn 0.95 1.42 2.88; O 1.80 -0.40 2.85; O -2.30 -2.34 -0.91; In 0.41 -3.15 -1.28", "formation_energy_eV": {"r²SCAN": 1.22, "HSE06": 1.07, "DD-PBE0": 0.75, "HISS": 0.67, "HSE06, relaxed": 1.05}}, {"hydrogen_is": "H on metal", "hydrogen": [{"nearest_O_Å": 2.518, "its_metals": "Zn at 1.62 Å (3 O), Zn at 1.64 Å (3 O)", "Bader_charge_e": -0.37}], "H's_wavenumbers_cm⁻¹": [1607, 1228, 690], "film's_change": {"furthest_move": "O by 0.94 Å", "move_over_0.5_Å": "2 O and 2 Zn", "bonds_broken": "1 In–O and 3 Zn–O", "bonds_made": "2 In–O and 1 Zn–O"}, "atoms_within_3.5_Å_xyz": "H 0.00 0.00 0.00; Zn 0.80 -1.41 0.09; Zn 0.89 0.94 -1.01; O 1.85 0.69 1.57; O -0.11 -1.89 1.73; O 0.22 -0.13 -2.58; O 0.13 2.69 -0.35; Zn 0.32 -0.20 2.72; O -0.05 -2.74 -1.10; O -2.65 -1.39 -0.79; O -2.23 2.02 -1.49; In -1.25 -1.73 -2.62; Zn -3.26 0.51 -0.71; Zn -1.79 2.86 0.20; In -1.60 -2.93 0.55; O 2.61 1.50 -1.68; Zn -1.19 1.26 -2.99; O 2.48 -2.40 0.34; Zn 3.29 -0.71 0.90", "formation_energy_eV": {"r²SCAN": 1.31, "HSE06": 1.27, "DD-PBE0": 0.95, "HISS": 0.94, "HSE06, relaxed": 1.25}}], "level_(+1/−1)_with_H⁻_alone_at_−1,_from_the_conduction_edge_eV": {"r²SCAN": 1.27, "HSE06": 1.14, "DD-PBE0": 0.82, "HISS": 0.77, "HSE06, relaxed": 1.11}, "methods_agree_on_its_sign": true, "lowest_hydroxyls_beside_two_trapped_electrons_at_charge_−1,_from_405_starts": [{"hydrogen_is": "a hydroxyl", "hydrogen": [{"nearest_O_Å": 0.977, "next_O_Å": 1.99, "between_those_O_Å": 2.87, "nearest_O's_metals": "Zn at 1.94 Å (4 O), Zn at 2.14 Å (5 O), In at 2.45 Å (4 O)", "Bader_charge_e": 0.59}], "trapped_electrons": {"of_the_highest_filled_level": "In with 4 O has 21% (and gains 0.64 e), In with 5 O has 8% (and gains 0.24 e)", "closest_of_those_metals": "In–In at 2.89 Å, against 3.41 in the perfect film"}, "H's_wavenumbers_cm⁻¹": [3508, 864, 714], "film's_change": {"furthest_move": "O by 1.57 Å", "move_over_0.5_Å": "4 O and 5 Zn", "bonds_broken": "2 In–O and 6 Zn–O", "bonds_made": "2 In–O and 4 Zn–O"}, "atoms_within_3.5_Å_xyz": "H 0.00 0.00 0.00; O 0.45 -0.53 0.69; O -1.10 0.06 -1.65; Zn 1.35 -1.90 -0.36; O -0.89 2.56 0.97; Zn -2.79 -0.04 -0.78; Zn 1.90 -0.15 2.22; In -1.20 -1.68 2.07; In -0.36 1.81 -2.35; O -2.73 -0.44 1.18; Zn 0.91 2.51 1.45; Zn -2.43 1.54 1.46; O 0.69 -2.41 -2.09; Zn -0.80 -1.51 -2.82; O 1.72 1.11 -2.78", "formation_energy_eV": {"r²SCAN": 0.13, "HSE06": -0.08, "DD-PBE0": -0.37, "HISS": -0.32, "HSE06, relaxed": -0.11}, "notes": ["Here, in r²SCAN, HSE06 and relaxed HSE06, the highest filled level lies over the conduction edge or within 0.3 eV of it, so in a larger cell the band may take its electrons.", "The film doesn't go back once this form is undone, but in r²SCAN stays 0.52 eV over where it began, which could hide a gain of its own."]}], "that_level_with_the_lower_of_H⁻_and_a_hydroxyl_beside_two_trapped_electrons_eV": {"r²SCAN": 0.73, "HSE06": 0.56, "DD-PBE0": 0.26, "HISS": 0.27, "HSE06, relaxed": 0.53}, "methods_agree_on_that_one's_sign": true, "note_on_it": "In r²SCAN, HSE06 and relaxed HSE06 it rests on a shallow trap, whose electrons the band may take in a larger cell.", "notes": ["The defect was undone at 84 minima of charge +1, and gains of up to 0.25 eV were added back at 57 of all 451."], "run_times": ["rough r²SCAN relaxations of a search, in our DFT code, 49 runs (153 to 154 atoms): 41 to 458 s each on 8 vCPUs (AMD EPYC, Intel Xeon).", "r²SCAN single points at the search's sites, with the search for lower states, in our DFT code, 4 runs (154 atoms): 37 to 96 s each on one H200.", "r²SCAN single points at the search's sites, with the search for lower states, in our DFT code (154 atoms): 13 s on one H100.", "rough r²SCAN relaxations of a search, in our DFT code, 20 runs (154 atoms): 25 to 52 s each on one H200.", "r²SCAN relaxation and single point, in our DFT code, 10 runs (153 to 154 atoms): 12 to 24 s each on one H200.", "single points in HSE06, DD-PBE0, HISS, with the search for lower states, in our DFT code, 20 runs (153 to 154 atoms): 34 to 63 s each on one H200.", "HSE06 relaxation and single point, in our DFT code, 10 runs (153 to 154 atoms): 18 to 30 s each on one H200.", "single points in r²SCAN, HSE06, DD-PBE0, HISS, with the search for lower states, in our DFT code (153 atoms): 107 s on one H200.", "single points in HSE06, with the search for lower states, in our DFT code (153 atoms): 33 s on one H200.", "the whole cell's rough r²SCAN force constants, by finite differences, in our DFT code, 17 runs (154 atoms): 101 to 167 s each on one H200.", "r²SCAN saddle search and single point, in our DFT code, 10 runs (154 atoms): 13 to 25 s each on one H200.", "HSE06 saddle search and single point, in our DFT code, 10 runs (154 atoms): 25 to 35 s each on one H200.", "the molecule H₂ in each method, in our DFT code (2 atoms): 55 s on one H200.", "r²SCAN saddle search and single point, in our DFT code (154 atoms): 721 s on 8 vCPUs (Intel Xeon).", "single points in HSE06, DD-PBE0, HISS, with the search for lower states, in our DFT code, 2 runs (154 atoms): 42 to 45 s each on one H100.", "HSE06 saddle search and single point, in our DFT code (154 atoms): 29 s on one H100.", "the whole cell's rough r²SCAN force constants, by finite differences, in our DFT code (154 atoms): 120 s on one H100.", "r²SCAN force constants by finite differences, in our DFT code, 9 runs (154 atoms): 10 to 19 s each on one H200.", "rough r²SCAN relaxations of a search, in our DFT code, 107 runs (153 to 154 atoms): 124 to 2,134 s each on 4 vCPUs (AMD EPYC, Intel Xeon).", "r²SCAN relaxation and single point, in our DFT code, 2 runs (153 to 154 atoms): 215 to 372 s each on 8 vCPUs (Intel Xeon).", "HSE06 relaxation and single point, in our DFT code (154 atoms): 24 s on one H100.", "r²SCAN force constants by finite differences, in our DFT code (154 atoms): 548 s on 8 vCPUs (Intel Xeon)."]}